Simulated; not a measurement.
{"material": "amorphous SiO₂/largely crystalline HfO₂ with an oxide layer of 75% Th and 25% Ba", "family": "dipole layers between amorphous silica and largely crystalline hafnia", "design": {"dopant": "Th", "codopant": "Ba", "share": 25}, "added_cations_1e14_per_cm2": {"Ba": 1.81, "Th": 5.44}, "method": "Learned potentials made this structure. NEP89 quenched the two films, and PET-MAD relaxed them, and then, with every mass set to 25 u, melted the middle of the stack at 5000 K, held it at 3200 K for 4.5 ps, cooled it to 1400 K in 9 ps and then to 100 K, and relaxed it. r²SCAN at 500 eV (PAW, Γ point, dipole correction) then relaxed it for up to 12 steps, towards 0.12 eV/Å. Atoms tagged 0 stayed where the potentials put them, and those tagged 2 moved as one body. The undoped stacks' and crystalline oxides' values were calculated beforehand in the DFT code, with the same PAW files. A threshold shift is the vacuum step of a blank, which is the same stack with a layer of HfO₂, less this stack's.", "check_against_measurements": "This method missed its check: for six elements, differences between mean shifts were 0.32 V off, where 0.25 was allowed and predicting no change gives 0.44. That supports a large change's direction, and not its size. The other quantities are unchecked. No measured shift was compared for Ba. No measured shift was compared for Th.", "limits": "There is no silicon channel, gate metal or fixed charge, and the layer was put at the interface by hand. The potentials have no explicit long-range electrostatics. PET-MAD's energies favour large dipoles more than r²SCAN's do, so it probably exaggerates differences between layers. The slab's free faces can set its gap. The melt's height is fixed by an assumed volume for each oxide, which the added thickness mostly repeats.", "note": "This is one small glass. Its step scatters from glass to glass by 0.6 to 1.2 V, depending on the layer, so only the mean of many is a prediction. A state's shares are as the DFT code divides it among the atoms, and another division would give other shares.", "zero_of_the_shifts": "The blank only adds HfO₂ to HfO₂, which should shift nothing, yet its vacuum step lies 0.26 ± 0.05 V from that of the stack with no layer, for an unknown cause. So the zero of these shifts is unsure by about that much, and those from the blank were mostly more negative than the measured ones.", "threshold_shift_of_all_cells_V": {"mean": -0.793, "standard_error": 0.072, "cells": 128, "mean_from_the_stack_with_no_layer": -0.529}, "r2SCAN": {"vacuum_step_hafnia_less_silica_eV": -0.939, "slab_gap_eV": 4.413, "highest_filled_state_shares": {"O": 0.95, "Si": 0.0, "Hf": 0.05, "Ba": 0.0, "Th": 0.0}, "lowest_empty_state_shares": {"O": 0.52, "Si": 0.02, "Hf": 0.09, "Ba": 0.09, "Th": 0.27}, "threshold_shift_V": -0.581, "largest_force_left_eV_per_angstrom": 0.067, "dopants": {"Ba": {"effective_coordination_number": 5.69, "oxygen_bond_angstrom": 2.774, "share_of_its_oxygens_on_Si": 0.13, "share_of_its_oxygens_on_Hf": 0.8}, "Th": {"effective_coordination_number": 5.61, "oxygen_bond_angstrom": 2.314, "share_of_its_oxygens_on_Si": 0.39, "share_of_its_oxygens_on_Hf": 0.61}}, "Si_O_Si_bridges": 43, "oxygens_on_one_Si": 10, "O_O_bonds": 0}, "structure_from_the_learned_potentials": {"cell_angstrom": [10.5, 10.5, 30.0], "elements": "O Si O Si O O O Si O O Si Si O O Si Si O Si O Si O O O O O O Si O O Si Si O Si O O O O O O O O O Si O Si Si Si Si O O O O O O O O Si Si O O O O Si Si O O Si O O O O Si O O Hf O Hf O O O O O O O Hf Hf O Hf O O O O O O O O O O O Hf O Hf O O O Hf Hf O Hf O Hf O O O O Hf O O O O O Hf Hf Hf O Hf O Hf O O O O O Hf Hf O Hf Hf Hf O Hf O Hf O O O O O Ba O O O O O Ba Th O O Th Th O O Th Th O Th", "tags": "1001101011100111000101100011100111001000000110010111100010001011001111101211211111111112221221112222222121112221222121212221111122212112222111221111111111111111111111", "positions_angstrom": [[5.75, 8.827, 13.598], [8.084, 5.656, 6.785], [2.458, 1.23, 7.981], [1.539, 10.077, 12.306], [4.186, 6.27, 10.086], [4.621, 7.228, 5.69], [2.26, 3.072, 10.061], [8.967, 0.831, 7.369], [4.726, 6.606, 12.558], [6.091, 8.129, 10.94], [2.725, 3.171, 11.602], [7.81, 8.662, 6.986], [7.625, 8.585, 8.619], [8.711, 6.749, 10.943], [1.599, 2.204, 14.015], [6.64, 9.209, 9.814], [8.011, 5.58, 8.413], [2.859, 3.557, 5.952], [8.404, 7.239, 6.458], [8.715, 7.096, 12.533], [5.014, 1.647, 7.427], [8.397, 8.7, 12.805], [7.941, 2.653, 14.773], [6.356, 9.006, 6.354], [0.539, 3.223, 8.149], [4.599, 8.04, 8.153], [7.065, 3.517, 10.724], [7.327, 2.821, 12.158], [5.947, 4.659, 11.048], [5.016, 5.669, 6.104], [3.93, 6.607, 8.579], [7.217, 10.31, 10.93], [1.239, 7.364, 9.438], [1.482, 3.116, 12.654], [9.648, 1.973, 6.42], [4.716, 5.544, 7.682], [1.115, 0.397, 10.938], [10.43, 6.488, 9.137], [6.643, 5.344, 6.02], [5.637, 10.237, 8.943], [2.336, 6.854, 8.337], [2.965, 3.714, 7.563], [6.07, 1.26, 8.574], [3.326, 4.658, 11.909], [4.616, 5.475, 11.384], [10.417, 3.417, 6.63], [4.815, 8.59, 6.624], [8.524, 10.019, 11.898], [9.85, 0.458, 8.663], [0.608, 9.006, 13.022], [8.877, 0.834, 12.78], [8.509, 4.243, 10.33], [1.644, 7.037, 10.957], [3.967, 4.629, 5.357], [7.546, 1.38, 7.927], [0.984, 8.976, 9.229], [6.014, 7.627, 12.564], [3.644, 0.997, 6.839], [3.87, 9.921, 6.409], [9.304, 4.615, 6.4], [3.876, 2.09, 11.841], [1.226, 3.705, 5.648], [9.0, 5.752, 9.7], [7.725, 1.862, 13.378], [8.76, 9.914, 6.581], [3.258, 1.998, 5.592], [0.144, 10.177, 9.819], [4.296, 0.004, 15.099], [6.283, 2.422, 9.753], [6.502, 0.84, 13.711], [9.546, 9.536, 10.777], [2.073, 2.758, 8.515], [3.241, 4.898, 19.248], [3.27, 9.094, 22.821], [6.7, 3.398, 16.325], [8.436, 5.242, 20.802], [1.518, 7.979, 23.107], [8.514, 7.772, 21.016], [5.056, 7.788, 20.854], [1.461, 2.448, 20.899], [7.222, 6.615, 13.039], [8.552, 10.451, 20.864], [5.033, 2.426, 21.034], [6.735, 2.475, 19.105], [3.234, 0.953, 20.532], [5.048, 3.715, 19.436], [4.819, 3.592, 17.293], [10.269, 0.066, 24.21], [8.517, 4.164, 24.636], [5.016, 4.163, 24.643], [3.816, 7.366, 18.561], [8.52, 1.358, 24.585], [1.521, 9.418, 24.634], [6.714, 4.978, 18.901], [6.091, 1.407, 16.433], [1.549, 7.191, 20.71], [10.268, 9.094, 22.82], [8.517, 9.416, 24.636], [5.018, 6.606, 24.586], [3.27, 5.314, 24.212], [10.265, 1.316, 22.625], [3.27, 0.063, 24.212], [1.515, 6.608, 24.579], [10.324, 4.901, 19.232], [1.514, 1.359, 24.582], [10.3, 1.039, 20.462], [10.106, 6.478, 20.441], [9.97, 6.539, 13.345], [6.769, 0.064, 24.212], [3.271, 3.844, 22.821], [8.517, 2.728, 23.11], [8.511, 2.481, 20.993], [6.764, 3.845, 22.822], [3.27, 1.317, 22.63], [5.019, 9.415, 24.639], [8.442, 3.753, 19.379], [6.763, 6.568, 22.63], [1.532, 10.403, 20.372], [6.766, 9.095, 22.82], [4.968, 10.396, 20.536], [10.268, 6.566, 22.626], [8.517, 7.979, 23.11], [6.767, 5.313, 24.214], [3.487, 6.498, 20.449], [9.862, 10.335, 18.597], [5.208, 8.985, 18.854], [5.09, 5.214, 20.862], [6.377, 10.11, 15.547], [1.521, 4.166, 24.636], [3.27, 6.567, 22.628], [5.022, 1.358, 24.588], [3.476, 2.264, 19.031], [8.52, 6.605, 24.58], [8.477, 9.08, 19.38], [6.762, 6.36, 20.5], [10.269, 3.842, 22.821], [5.018, 7.977, 23.111], [1.52, 2.728, 23.108], [10.269, 5.314, 24.209], [6.94, 7.666, 18.944], [6.732, 1.046, 20.527], [1.379, 1.477, 17.238], [5.017, 2.727, 23.112], [6.767, 1.319, 22.628], [9.787, 7.576, 18.778], [1.988, 0.704, 13.4], [3.716, 10.208, 18.243], [8.443, 3.565, 17.229], [7.876, 6.878, 16.515], [6.88, 10.242, 18.898], [9.94, 2.331, 18.898], [2.776, 6.889, 15.066], [8.343, 10.139, 15.96], [0.24, 2.087, 14.844], [1.492, 8.902, 18.181], [1.487, 3.518, 18.587], [2.955, 9.247, 12.144], [2.943, 2.55, 14.837], [4.45, 0.274, 12.92], [3.886, 5.804, 16.623], [6.108, 5.226, 15.794], [2.114, 4.653, 16.804], [3.671, 1.483, 16.72], [9.616, 1.406, 16.631], [5.804, 8.685, 16.798], [1.751, 7.067, 13.114]]}, "structure_after_r2SCAN": {"cell_angstrom": [10.5, 10.5, 30.0], "elements": "O Si O Si O O O Si O O Si Si O O Si Si O Si O Si O O O O O O Si O O Si Si O Si O O O O O O O O O Si O Si Si Si Si O O O O O O O O Si Si O O O O Si Si O O Si O O O O Si O O Hf O Hf O O O O O O O Hf Hf O Hf O O O O O O O O O O O Hf O Hf O O O Hf Hf O Hf O Hf O O O O Hf O O O O O Hf Hf Hf O Hf O Hf O O O O O Hf Hf O Hf Hf Hf O Hf O Hf O O O O O Ba O O O O O Ba Th O O Th Th O O Th Th O Th", "tags": "1001101011100111000101100011100111001000000110010111100010001011001111101211211111111112221221112222222121112221222121212221111122212112222111221111111111111111111111", "positions_angstrom": [[5.817, 8.779, 13.554], [8.084, 5.656, 6.785], [2.458, 1.23, 7.981], [1.532, 10.069, 12.29], [4.177, 6.263, 10.084], [4.621, 7.228, 5.69], [2.284, 3.117, 10.032], [8.967, 0.831, 7.369], [4.767, 6.58, 12.533], [6.106, 8.099, 10.907], [2.8, 3.141, 11.55], [7.81, 8.662, 6.986], [7.625, 8.585, 8.619], [8.733, 6.709, 10.948], [1.673, 2.21, 13.92], [6.646, 9.203, 9.802], [8.011, 5.58, 8.413], [2.859, 3.557, 5.952], [8.404, 7.239, 6.458], [8.74, 7.069, 12.529], [5.014, 1.647, 7.427], [8.412, 8.674, 12.779], [8.002, 2.595, 14.675], [6.356, 9.006, 6.354], [0.539, 3.223, 8.149], [4.599, 8.04, 8.153], [7.11, 3.522, 10.675], [7.37, 2.826, 12.096], [6.026, 4.703, 10.978], [5.016, 5.669, 6.104], [3.93, 6.607, 8.579], [7.213, 10.292, 10.921], [1.239, 7.364, 9.437], [1.527, 3.091, 12.551], [9.648, 1.973, 6.42], [4.716, 5.544, 7.682], [1.065, 0.396, 10.94], [10.43, 6.488, 9.137], [6.643, 5.344, 6.02], [5.637, 10.237, 8.943], [2.336, 6.854, 8.337], [2.965, 3.714, 7.563], [6.07, 1.26, 8.574], [3.436, 4.594, 11.909], [4.671, 5.457, 11.352], [10.417, 3.417, 6.63], [4.815, 8.59, 6.624], [8.539, 9.989, 11.867], [9.85, 0.458, 8.663], [0.6, 9.022, 13.043], [8.936, 0.822, 12.693], [8.57, 4.212, 10.28], [1.635, 7.005, 10.946], [3.967, 4.629, 5.357], [7.546, 1.38, 7.927], [0.984, 8.976, 9.229], [6.058, 7.583, 12.525], [3.644, 0.997, 6.839], [3.87, 9.921, 6.409], [9.304, 4.615, 6.4], [3.927, 2.025, 11.704], [1.226, 3.705, 5.648], [9.022, 5.735, 9.687], [7.767, 1.834, 13.282], [8.76, 9.914, 6.581], [3.258, 1.998, 5.592], [0.127, 10.164, 9.815], [4.339, -0.05, 14.92], [6.285, 2.432, 9.731], [6.552, 0.792, 13.56], [9.522, 9.471, 10.727], [2.073, 2.758, 8.515], [3.364, 4.86, 18.964], [3.406, 8.994, 22.524], [6.814, 3.353, 16.254], [8.563, 5.194, 20.516], [1.654, 7.88, 22.81], [8.645, 7.711, 20.715], [5.187, 7.712, 20.574], [1.582, 2.353, 20.605], [7.254, 6.578, 13.03], [8.699, 10.373, 20.569], [5.196, 2.341, 20.739], [6.864, 2.427, 18.758], [3.397, 0.812, 20.199], [5.16, 3.657, 19.197], [4.881, 3.55, 17.07], [10.405, -0.033, 23.912], [8.653, 4.064, 24.339], [5.152, 4.064, 24.346], [3.899, 7.346, 18.323], [8.656, 1.258, 24.288], [1.657, 9.318, 24.336], [6.825, 4.908, 18.619], [6.155, 1.353, 16.237], [1.674, 7.135, 20.452], [10.404, 8.994, 22.523], [8.653, 9.316, 24.338], [5.154, 6.507, 24.289], [3.406, 5.214, 23.915], [10.401, 1.217, 22.328], [3.406, -0.037, 23.915], [1.651, 6.508, 24.281], [10.469, 4.839, 18.996], [1.65, 1.26, 24.285], [10.461, 0.936, 20.187], [10.24, 6.438, 20.149], [9.968, 6.531, 13.392], [6.905, -0.035, 23.915], [3.407, 3.744, 22.524], [8.653, 2.628, 22.813], [8.605, 2.408, 20.704], [6.9, 3.745, 22.525], [3.406, 1.217, 22.333], [5.155, 9.315, 24.342], [8.591, 3.707, 19.118], [6.899, 6.468, 22.333], [1.655, 10.298, 20.096], [6.902, 8.996, 22.523], [5.165, 10.312, 20.339], [10.404, 6.466, 22.328], [8.653, 7.88, 22.812], [6.903, 5.213, 23.917], [3.601, 6.44, 20.175], [10.003, 10.26, 18.304], [5.329, 8.92, 18.648], [5.213, 5.152, 20.592], [6.444, 10.037, 15.383], [1.657, 4.066, 24.338], [3.406, 6.467, 22.331], [5.158, 1.258, 24.291], [3.59, 2.235, 18.795], [8.656, 6.505, 24.282], [8.603, 9.014, 19.077], [6.89, 6.292, 20.208], [10.405, 3.742, 22.523], [5.154, 7.877, 22.814], [1.656, 2.628, 22.811], [10.405, 5.214, 23.912], [7.066, 7.606, 18.662], [6.894, 0.994, 20.228], [1.514, 1.381, 17.028], [5.153, 2.627, 22.815], [6.903, 1.219, 22.331], [9.923, 7.512, 18.469], [2.047, 0.69, 13.348], [3.799, 10.206, 18.186], [8.633, 3.564, 17.008], [8.042, 6.819, 16.194], [7.008, 10.189, 18.614], [10.072, 2.26, 18.651], [2.773, 6.998, 15.045], [8.404, 10.022, 15.784], [0.299, 2.138, 14.712], [1.636, 8.846, 17.82], [1.602, 3.458, 18.36], [2.916, 9.208, 12.065], [3.04, 2.582, 14.679], [4.508, 0.188, 12.75], [4.004, 5.748, 16.442], [6.233, 5.158, 15.626], [2.212, 4.609, 16.576], [3.779, 1.442, 16.509], [9.709, 1.307, 16.447], [5.819, 8.624, 16.606], [1.756, 7.071, 13.109]]}, "run_times": ["melt and quench of 2 cells with the learned potential PET-MAD, 64 runs (166 atoms): 2,287 to 4,981 s each on 4 vCPUs (AMD EPYC, Intel Xeon).", "r²SCAN relaxation, 128 runs (166 atoms): 161 to 1,592 s each on 16 vCPUs (AMD EPYC, Intel Xeon).", "HSE06 single point, 4 runs (166 atoms): 442 to 631 s each on 16 vCPUs (AMD EPYC)."]}